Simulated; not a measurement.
{"material": "amorphous SiO₂/largely crystalline HfO₂ with an oxide layer of 50% Nd and 50% Sc", "family": "dipole layers between amorphous silica and largely crystalline hafnia", "design": {"dopant": "Sc", "codopant": "Nd", "share": 50}, "added_cations_1e14_per_cm2": {"Nd": 3.63, "Sc": 3.63}, "method": "Learned potentials made this structure. NEP89 quenched the two films, and PET-MAD relaxed them, and then, with every mass set to 25 u, melted the middle of the stack at 5000 K, held it at 3200 K for 4.5 ps, cooled it to 1400 K in 9 ps and then to 100 K, and relaxed it. r²SCAN in our DFT code at 500 eV (PAW, Γ point, dipole correction) then relaxed it for up to 12 steps, towards 0.12 eV/Å. Atoms tagged 0 stayed where the potentials put them, and those tagged 2 moved as one body. The undoped stacks' and crystalline oxides' values were calculated beforehand in our DFT code, with the same PAW files. A threshold shift is the vacuum step of a blank, which is the same stack with a layer of HfO₂, less this stack's. The learned potential is poor for open 4f shells, so it melted La in place of Nd, and only the DFT relaxation tells the two apart. There Nd is trivalent, with its 4f electrons held in the core, so their levels are left out of the gap.", "check_against_measurements": "This method missed its check: for six elements, differences between mean shifts were 0.32 V off, where 0.25 was allowed and predicting no change gives 0.44. That supports a large change's direction, and not its size. The other quantities are unchecked. No measured shift was compared for Nd. Measured with Sc alone, in other stacks: −0.05 V for a whole film of its oxide, with fixed charge taken out (Adachi et al., ECS Transactions 11(4), 157, 2007).", "limits": "There is no silicon channel, gate metal or fixed charge, and the layer was put at the interface by hand. The potentials have no explicit long-range electrostatics. PET-MAD's energies favour large dipoles more than r²SCAN's do, so it probably exaggerates differences between layers. The slab's free faces can set its gap. The melt's height is fixed by an assumed volume for each oxide, which the added thickness mostly repeats.", "note": "This is one small glass. Its step scatters from glass to glass by 0.6 to 1.2 V, depending on the layer, so only the mean of many is a prediction. A state's shares are as our DFT code divides it among the atoms, and another division would give other shares.", "caution": "Some of these results are doubtful; see the notes after them.", "zero_of_the_shifts": "The blank only adds HfO₂ to HfO₂, which should shift nothing, yet its vacuum step lies 0.26 ± 0.05 V from that of the stack with no layer, for an unknown cause. So the zero of these shifts is unsure by about that much, and those from the blank were mostly more negative than the measured ones.", "threshold_shift_of_all_cells_V": {"mean": -0.433, "standard_error": 0.063, "cells": 128, "mean_from_the_stack_with_no_layer": -0.168}, "r2SCAN": {"vacuum_step_hafnia_less_silica_eV": 0.372, "slab_gap_eV": 4.209, "highest_filled_state_shares": {"Si": 0.01, "O": 0.93, "Hf": 0.0, "Sc": 0.04, "Nd": 0.01}, "lowest_empty_state_shares": {"Si": 0.0, "O": 0.41, "Hf": 0.56, "Sc": 0.0, "Nd": 0.01}, "threshold_shift_V": -0.769, "largest_force_left_eV_per_angstrom": 0.093, "dopants": {"Nd": {"effective_coordination_number": 5.16, "oxygen_bond_angstrom": 2.392, "share_of_its_oxygens_on_Si": 0.41, "share_of_its_oxygens_on_Hf": 0.59}, "Sc": {"effective_coordination_number": 5.27, "oxygen_bond_angstrom": 2.082, "share_of_its_oxygens_on_Si": 0.6, "share_of_its_oxygens_on_Hf": 0.55}}, "Si_O_Si_bridges": 40, "oxygens_on_one_Si": 16, "O_O_bonds": 0}, "structure_from_the_learned_potentials": {"cell_angstrom": [10.5, 10.5, 30.0], "elements": "Si O O Si Si Si Si O O Si Si O Si O O O O O O Si O O Si O O O O Si O Si O Si O O O O O O Si O O O Si O Si O Si Si O Si O Si Si O O Si O O O O O O O Si O Si O O O O O O O O O O Hf O O O O O O Hf Hf O Hf Hf Hf Hf O Hf O O Hf Hf Hf O O O O O O Hf Hf O O O O O O O Hf O O Hf O O O O O Hf O Hf O O O O O O O Hf O Hf O Hf Hf O O O Hf O Hf Hf Sc Nd O O Nd O Sc O Nd O O Sc O Nd O O O Sc O O", "tags": "11100111110010101000110110011010100010101011100001110010100110110111010111121121121111111211121121112122112111212211122121112212122112112111221111111111111111111111", "positions_angstrom": [[8.174, 3.584, 12.294], [4.255, 5.01, 10.507], [0.107, 6.421, 12.994], [3.596, 3.694, 6.6], [5.059, 10.08, 8.42], [8.993, 6.56, 13.016], [2.244, 8.405, 12.492], [1.352, 9.067, 11.282], [9.074, 4.007, 17.451], [2.461, 6.625, 17.495], [6.963, 6.134, 8.187], [6.933, 4.547, 8.478], [0.331, 10.353, 11.058], [4.485, 0.013, 5.209], [8.417, 5.052, 13.004], [4.47, 0.942, 7.723], [1.77, 2.479, 12.986], [0.477, 1.61, 7.866], [4.698, 9.013, 7.272], [1.615, 8.083, 7.058], [3.69, 9.327, 12.335], [10.148, 5.741, 9.36], [4.222, 6.594, 6.552], [1.086, 4.217, 11.4], [8.036, 3.759, 10.678], [10.227, 4.294, 7.209], [6.672, 10.283, 8.586], [4.635, 9.008, 11.033], [1.15, 1.266, 10.83], [5.058, 1.201, 6.206], [6.908, 2.928, 13.0], [3.952, 9.093, 5.808], [9.992, 10.295, 9.674], [4.401, 7.62, 5.272], [2.312, 8.982, 5.849], [0.42, 6.954, 6.986], [2.894, 6.871, 12.252], [8.428, 6.353, 7.484], [4.294, 3.551, 9.748], [5.656, 6.439, 7.295], [3.36, 5.481, 16.809], [4.059, 3.789, 8.147], [1.789, 2.642, 11.385], [3.261, 2.69, 10.681], [7.2, 3.27, 9.403], [4.502, 2.638, 5.756], [7.608, 0.792, 7.687], [0.862, 3.185, 7.684], [8.03, 2.126, 8.558], [6.755, 7.223, 11.253], [1.623, 8.499, 13.934], [0.964, 5.066, 9.997], [9.959, 5.845, 7.725], [2.048, 3.235, 6.583], [8.298, 7.394, 11.787], [10.395, 0.1, 8.12], [6.852, 6.891, 9.647], [1.39, 3.783, 9.11], [3.802, 5.15, 5.951], [4.418, 10.112, 9.893], [6.202, 8.842, 11.448], [8.996, 0.065, 7.258], [2.401, 4.72, 14.456], [3.431, 6.369, 10.766], [0.916, 9.347, 7.859], [10.15, 4.131, 16.237], [5.717, 2.786, 9.889], [9.901, 10.428, 12.367], [6.688, 1.162, 6.371], [2.043, 6.237, 9.954], [2.917, 7.122, 7.467], [5.841, 6.423, 12.29], [3.778, 7.648, 21.306], [4.157, 2.42, 20.526], [1.881, 7.754, 16.474], [6.848, 0.225, 24.791], [5.315, 3.822, 18.965], [1.079, 6.165, 18.3], [8.778, 6.001, 23.151], [1.086, 7.993, 20.502], [2.225, 9.885, 18.333], [10.042, 3.961, 22.409], [8.625, 7.358, 17.727], [8.11, 2.296, 18.573], [8.806, 9.783, 17.53], [10.341, 5.557, 15.5], [2.723, 8.77, 19.854], [5.304, 6.867, 20.094], [0.352, 2.282, 21.393], [5.375, 5.801, 23.66], [9.8, 9.356, 19.25], [5.679, 2.379, 21.942], [10.261, 9.253, 16.202], [3.688, 9.392, 23.619], [5.238, 9.607, 16.619], [10.412, 5.873, 21.905], [7.714, 7.579, 22.444], [3.951, 10.245, 20.697], [6.519, 3.005, 17.554], [4.441, 2.972, 15.045], [6.76, 4.802, 24.634], [9.806, 5.491, 20.017], [0.48, 7.502, 22.915], [5.608, 9.844, 23.6], [5.982, 10.046, 19.918], [6.532, 8.384, 20.922], [7.522, 2.668, 22.701], [6.251, 6.095, 21.822], [9.189, 7.589, 21.05], [4.219, 5.108, 20.183], [2.1, 2.464, 22.535], [2.263, 1.437, 17.004], [2.852, 0.536, 22.363], [6.173, 7.872, 23.771], [5.201, 7.654, 15.926], [6.778, 6.815, 16.925], [7.543, 0.341, 19.056], [6.493, 0.257, 21.983], [4.734, 4.088, 22.637], [3.734, 3.089, 18.09], [3.621, 6.533, 24.162], [3.017, 4.086, 21.489], [1.617, 3.493, 20.144], [10.22, 1.406, 13.787], [8.656, 9.258, 23.062], [10.0, 0.793, 22.506], [7.256, 9.098, 16.38], [9.012, 2.388, 24.74], [8.896, 1.208, 17.108], [1.948, 5.627, 22.128], [4.568, 1.279, 23.187], [3.055, 1.303, 18.87], [1.016, 3.776, 17.035], [8.29, 0.917, 23.621], [1.33, 0.646, 14.695], [10.308, 9.254, 21.771], [8.414, 4.044, 23.836], [8.482, 0.842, 14.468], [1.615, 0.763, 20.571], [3.402, 7.315, 18.678], [2.571, 7.66, 22.918], [1.566, 9.591, 22.667], [1.697, 10.019, 16.345], [10.018, 7.318, 19.117], [0.721, 4.506, 13.602], [6.867, 2.62, 15.275], [10.052, 3.152, 14.956], [6.146, 5.744, 18.564], [7.514, 9.518, 13.859], [4.806, 0.388, 18.269], [0.285, 4.192, 18.865], [5.798, 0.329, 15.013], [4.586, 5.768, 14.44], [6.561, 5.347, 15.657], [8.728, 7.519, 14.321], [0.266, 7.482, 15.064], [6.666, 2.838, 20.128], [3.624, 1.075, 14.03], [4.222, 7.661, 10.23], [9.599, 2.829, 12.473], [3.529, 9.85, 15.622], [2.882, 3.526, 16.296], [9.702, 2.604, 19.772], [5.725, 8.476, 18.582]]}, "structure_after_r2SCAN": {"cell_angstrom": [10.5, 10.5, 30.0], "elements": "Si O O Si Si Si Si O O Si Si O Si O O O O O O Si O O Si O O O O Si O Si O Si O O O O O O Si O O O Si O Si O Si Si O Si O Si Si O O Si O O O O O O O Si O Si O O O O O O O O O O Hf O O O O O O Hf Hf O Hf Hf Hf Hf O Hf O O Hf Hf Hf O O O O O O Hf Hf O O O O O O O Hf O O Hf O O O O O Hf O Hf O O O O O O O Hf O Hf O Hf Hf O O O Hf O Hf Hf Sc Nd O O Nd O Sc O Nd O O Sc O Nd O O O Sc O O", "tags": "11100111110010101000110110011010100010101011100001110010100110110111010111121121121111111211121121112122112111212211122121112212122112112111221111111111111111111111", "positions_angstrom": [[8.415, 3.525, 12.201], [4.318, 4.989, 10.504], [0.352, 6.455, 12.938], [3.596, 3.694, 6.6], [5.059, 10.08, 8.42], [9.234, 6.514, 12.977], [2.357, 8.384, 12.466], [1.451, 9.027, 11.251], [9.59, 3.865, 17.425], [2.937, 6.479, 17.323], [6.963, 6.134, 8.187], [6.933, 4.547, 8.478], [0.397, 10.294, 11.072], [4.485, 0.013, 5.209], [8.754, 4.986, 12.872], [4.47, 0.942, 7.723], [1.989, 2.497, 12.971], [0.477, 1.61, 7.866], [4.698, 9.013, 7.272], [1.615, 8.083, 7.058], [3.802, 9.305, 12.302], [10.194, 5.757, 9.358], [4.222, 6.594, 6.552], [1.179, 4.202, 11.391], [8.19, 3.766, 10.6], [10.227, 4.294, 7.209], [6.672, 10.283, 8.586], [4.754, 8.959, 11.014], [1.229, 1.205, 10.898], [5.058, 1.201, 6.206], [7.112, 2.958, 12.905], [3.952, 9.093, 5.808], [10.037, 10.298, 9.691], [4.401, 7.62, 5.272], [2.312, 8.982, 5.849], [0.42, 6.954, 6.986], [3.006, 6.864, 12.212], [8.428, 6.353, 7.484], [4.346, 3.54, 9.735], [5.656, 6.439, 7.295], [3.857, 5.358, 16.626], [4.059, 3.789, 8.147], [1.87, 2.613, 11.376], [3.297, 2.646, 10.594], [7.247, 3.284, 9.407], [4.502, 2.638, 5.756], [7.608, 0.792, 7.687], [0.862, 3.185, 7.684], [8.03, 2.126, 8.558], [6.922, 7.211, 11.257], [1.798, 8.532, 13.923], [1.007, 5.07, 10.0], [9.959, 5.845, 7.725], [2.048, 3.235, 6.583], [8.462, 7.402, 11.808], [10.395, 0.1, 8.12], [6.947, 6.894, 9.645], [1.39, 3.783, 9.11], [3.802, 5.15, 5.951], [4.47, 10.084, 9.906], [6.319, 8.803, 11.44], [8.996, 0.065, 7.258], [2.849, 4.74, 14.294], [3.5, 6.354, 10.732], [0.916, 9.347, 7.859], [10.566, 4.023, 16.15], [5.773, 2.791, 9.903], [9.996, 10.303, 12.412], [6.688, 1.162, 6.371], [2.109, 6.22, 9.924], [2.917, 7.122, 7.467], [6.041, 6.364, 12.276], [4.305, 7.41, 21.101], [4.783, 2.154, 20.333], [2.256, 7.604, 16.362], [7.435, -0.06, 24.626], [5.93, 3.608, 18.794], [1.621, 5.922, 18.159], [9.365, 5.716, 22.986], [1.624, 7.747, 20.283], [2.691, 9.74, 18.168], [10.629, 3.676, 22.244], [9.14, 7.188, 17.542], [8.719, 2.104, 18.46], [9.265, 9.603, 17.506], [10.761, 5.466, 15.455], [3.235, 8.609, 19.674], [5.854, 6.625, 19.951], [0.939, 1.994, 21.257], [5.963, 5.516, 23.495], [10.256, 9.092, 19.212], [6.27, 2.11, 21.778], [10.654, 9.12, 16.095], [4.276, 9.107, 23.454], [5.656, 9.447, 16.42], [10.995, 5.592, 21.755], [8.302, 7.294, 22.279], [4.54, 9.984, 20.552], [7.121, 2.744, 17.399], [4.766, 2.816, 14.842], [7.348, 4.517, 24.469], [10.413, 5.222, 19.864], [1.068, 7.217, 22.75], [6.195, 9.558, 23.435], [6.507, 9.777, 19.763], [7.115, 8.123, 20.753], [8.109, 2.382, 22.536], [6.809, 5.829, 21.649], [9.763, 7.276, 20.901], [4.776, 4.865, 20.012], [2.687, 2.179, 22.37], [2.8, 1.304, 16.832], [3.44, 0.251, 22.198], [6.761, 7.586, 23.606], [5.71, 7.504, 15.726], [7.271, 6.647, 16.753], [8.012, 0.18, 18.899], [7.081, -0.028, 21.818], [5.321, 3.803, 22.472], [4.335, 2.91, 17.894], [4.209, 6.247, 23.997], [3.612, 3.808, 21.316], [2.281, 3.12, 19.913], [10.497, 1.384, 13.771], [9.244, 8.973, 22.897], [10.588, 0.507, 22.341], [7.7, 9.097, 16.244], [9.6, 2.103, 24.575], [9.744, 0.976, 17.197], [2.536, 5.342, 21.963], [5.156, 0.993, 23.022], [3.572, 1.154, 18.696], [1.475, 3.591, 16.818], [8.878, 0.632, 23.456], [1.654, 0.596, 14.611], [10.885, 8.971, 21.61], [9.002, 3.759, 23.67], [8.797, 0.874, 14.568], [2.189, 0.455, 20.432], [3.903, 7.194, 18.459], [3.159, 7.375, 22.753], [2.154, 9.306, 22.502], [2.089, 9.888, 16.214], [10.536, 7.058, 18.966], [1.136, 4.556, 13.581], [7.066, 2.486, 15.118], [10.364, 3.141, 14.819], [6.697, 5.536, 18.39], [7.946, 9.495, 13.828], [5.286, 0.147, 18.095], [0.898, 3.931, 18.729], [6.113, 0.18, 14.776], [5.026, 5.648, 14.34], [6.961, 5.122, 15.557], [8.931, 7.373, 14.344], [0.537, 7.409, 15.056], [7.278, 2.691, 19.998], [3.885, 0.917, 13.938], [4.33, 7.623, 10.197], [9.744, 2.622, 12.334], [3.898, 9.665, 15.454], [3.363, 3.397, 16.185], [10.296, 2.399, 19.672], [6.289, 8.232, 18.412]]}, "notes_on_the_results": {"known_limit": "Where our DFT code holds a lanthanide's 4f shell in the core, it uses pslibrary's PAW files with an added f projector. That projector was set by agreement with VASP, so a repeat in VASP isn't wholly independent. "}, "run_times": ["melt and quench of 2 cells with the learned potential PET-MAD, 64 runs (164 atoms): 2,202 to 6,378 s each on 4 vCPUs (AMD EPYC, Intel Xeon).", "r²SCAN relaxation in our DFT code, 128 runs (164 atoms): 132 to 704 s each on 16 vCPUs (AMD EPYC, Intel Xeon).", "HSE06 single point in our DFT code, 4 runs (164 atoms): 435 to 778 s each on 16 vCPUs (AMD EPYC)."]}